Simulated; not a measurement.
{"formula": "VNi3Pd2", "space_group": "Cmmm", "property": "electric field gradients and quadrupole couplings", "method": {"name": "r²SCAN", "program": "our DFT code", "known_error": "In our tests on 74 crystals, none a known magnet or with a U, 83 quadrupole couplings lay typically 10% from the measured ones, but small ones can be far off, and in four salts with nearly degenerate d orbitals Fe's Mössbauer splittings were mostly 1.6 to 3 times too large."}, "notes": ["The gradients are for atoms at rest. Vzz is the tensor's principal value of largest size. A coupling is the size of eQVzz/h, for the isotope's tabulated quadrupole moment Q (Stone, IAEA, INDC(NDS)-0833, 2021). A site's number counts its element's sites in the structure's order.", "The gradient at Pd is what is left of large parts that cancel. In our repeats of gradients over 0.3 × 10²¹ V/m² that passed our other checks, our DFT code's and VASP's sizes differed by over a quarter at 3 of 36 sites of Pd and 12 of 55 of Pt.", "The gradients are those of the magnetic state, whose order, uneven filling of the orbitals or slight distortion can give a site a gradient or an asymmetry that the structure's symmetry forbids. Where it makes a site's atoms differ, the largest is given. An NQR line leaves out the hyperfine field of that order, which would split it."], "caution": "Some of these results are doubtful; see the notes after them.", "structure": {"cell": {"a": 3.71, "b": 10.99, "c": 3.619}, "sites": [["V", "2a", 0, 0, 0], ["Ni", "2c", 0.5, 0, 0.5], ["Ni", "4j", 0, 0.1586, 0.5], ["Pd", "4i", 0, 0.3395, 0]], "relaxed_in": "r²SCAN", "starting_structure": "a calculated one from the Alexandria database"}, "values": {"sites": {"V": {"Vzz_1e21_V_per_m2": -0.79, "asymmetry": 0.79, "Vzz_axis": "along b", "isotope": "51V", "quadrupole_coupling_size_MHz": 0.989, "highest_NQR_line_MHz": 0.198}, "Ni1": {"Vzz_1e21_V_per_m2": -4.83, "asymmetry": 0.32, "isotope": "61Ni", "quadrupole_coupling_size_MHz": 18.9, "highest_NQR_line_MHz": 9.63}, "Ni2": {"Vzz_1e21_V_per_m2": -2.32, "asymmetry": 0.59, "isotope": "61Ni", "quadrupole_coupling_size_MHz": 9.07, "highest_NQR_line_MHz": 4.79}, "Pd": {"Vzz_1e21_V_per_m2": -4.01, "asymmetry": 0.25, "isotope": "105Pd", "quadrupole_coupling_size_MHz": 63.9, "highest_NQR_line_MHz": 19.0}}}, "ground_state": {"method": "r²SCAN", "program": "our DFT code", "energy_above_hull_meV_per_atom": 67, "magnetic_order": "ferrimagnetic", "kind_of_order_is_decided_in_this_method": false}, "notes_on_the_results": {"notes": ["By Löwdin's projections, V's d orbitals hold 3.85 electrons, and dxy + dx²−y² − (dxz + dyz)/2 − dz² is −0.04, with z along the axis of Vzz. These counts move charge from anions to cations, so they compare only between sites with like neighbours, and to about 0.03 electron. A positive imbalance makes Vzz more positive, but uneven p orbitals, which aren't counted, often outweigh it.", "The gradient at Ni1 and Ni2 is less sure than the known error says. In our repeats of gradients over 0.3 × 10²¹ V/m² that passed our other checks, our DFT code's and VASP's sizes differed by over a quarter at 17 of 48 sites of Ni and 12 of 44 of Ir, against 4% of all others.", "At Ni1, Ni2 and Pd, a coarser mesh of k-points may change the gradient by up to a quarter, or by 0.04 × 10²¹ V/m² where it is small.", "The remaining notes are on the crystal's structure and ground state.", "The magnetic order is undecided, since the lowest states are too close to rank with confidence. DFT often gives a metal weak moments that the real one lacks, so this one's may not be real."]}, "run_times": {"this_property": ["Our DFT code, r²SCAN single point with electric field gradients, 2 runs (6 atoms, spin-polarised): 74 s (2,496 k-points) and 3.0 min (5,616 k-points) on 16 vCPUs (AMD EPYC).", "Our DFT code, r²SCAN single point (6 atoms, 1,200 k-points, spin-polarised): 2.9 min on 4 vCPUs (AMD EPYC).", "Together these used 80 vCPU-minutes."]}}